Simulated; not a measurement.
{"material": "amorphous Ga₂₅Ge₁₄Se₆₁", "nominal_atomic_percent": {"Ga": 25.0, "Ge": 14.0, "Se": 61.0}, "how_its_cells_were_made": "A learned potential (a NEP) cooled 6 melts of about 100 atoms (starting temperature 1200 K) at 0.7 K/ps, under 0.3 GPa, and another, PET-MAD, annealed them. VASP, in r²SCAN+rVV10 without spin, then relaxed each glass's atoms and volume at 0 K. The melts were cooled under a load, which was chosen to bring six trial glasses near their measured densities. So fast a quench leaves more disorder than a real glass has, and the composition may really crystallise or unmix.", "cell": "Number 4 of 6. One cell's values scatter about the glass's.", "atoms_in_the_cell": {"Ga": 26, "Ge": 14, "Se": 62}, "structure": {"method": "A learned potential's quench, last relaxed in r²SCAN+rVV10 by our DFT code.", "cubic_cell_side_angstrom": 14.05, "positions_angstrom": {"Ga": [[4.77, 12.43, 9.54], [9.97, 1.1, 5.13], [4.9, 3.09, 13.98], [10.65, 14.03, 8.27], [10.61, 3.48, 3.02], [8.47, 6.3, 2.9], [1.95, 12.91, 4.66], [4.9, 4.81, 8.13], [10.56, 8.24, 8.31], [7.6, 0.54, 8.0], [13.85, 9.15, 13.72], [8.55, 12.27, 3.25], [8.06, 3.66, 5.94], [13.27, 9.2, 6.91], [11.32, 0.48, 1.21], [13.26, 0.58, 11.7], [0.1, 3.43, 9.06], [2.64, 10.78, 6.88], [1.7, 10.35, 10.16], [3.72, 1.71, 3.01], [8.68, 9.2, 5.03], [8.44, 12.43, 10.64], [7.07, 6.62, 6.81], [11.81, 11.12, 10.45], [0.0, 12.52, 1.37], [12.72, 6.42, 0.43]], "Ge": [[3.0, 12.95, 13.08], [13.12, 3.13, 13.77], [1.19, 6.89, 3.46], [2.76, 6.05, 0.21], [5.39, 5.71, 11.59], [5.42, 12.57, 1.85], [12.59, 6.01, 9.11], [4.82, 8.48, 9.25], [2.01, 3.88, 5.45], [6.85, 9.31, 2.07], [6.28, 13.82, 12.46], [2.79, 1.12, 7.33], [10.98, 9.88, 2.63], [0.97, 9.4, 3.65]], "Se": [[11.55, 10.45, 8.08], [13.88, 10.57, 11.71], [11.7, 13.96, 6.17], [9.38, 0.52, 2.75], [11.58, 4.88, 13.18], [3.78, 0.37, 5.1], [1.34, 12.76, 7.01], [7.42, 4.61, 8.15], [11.77, 12.23, 0.82], [1.85, 3.22, 3.22], [2.99, 10.56, 4.44], [2.6, 3.8, 13.68], [12.13, 7.01, 6.86], [8.69, 12.4, 8.22], [0.51, 2.52, 6.73], [6.32, 12.61, 3.98], [3.29, 6.75, 2.4], [11.35, 1.45, 12.93], [6.94, 5.45, 4.68], [0.85, 2.1, 10.89], [5.32, 0.53, 8.7], [7.08, 13.65, 0.56], [3.3, 13.61, 1.75], [0.85, 5.73, 9.42], [1.19, 10.32, 1.33], [10.49, 3.54, 5.41], [8.77, 10.65, 1.44], [11.8, 3.85, 8.99], [1.36, 9.07, 8.01], [4.23, 3.41, 6.31], [1.42, 6.18, 5.72], [9.87, 11.26, 4.97], [10.17, 7.64, 3.95], [9.1, 4.41, 1.62], [5.67, 2.74, 2.13], [0.07, 13.56, 3.46], [9.82, 10.76, 11.62], [0.78, 13.97, 13.56], [4.98, 10.59, 7.89], [12.57, 13.31, 9.74], [11.1, 7.33, 10.42], [8.13, 0.65, 11.41], [4.26, 1.03, 12.34], [6.41, 9.05, 4.37], [7.53, 1.31, 5.62], [6.67, 7.45, 10.42], [11.62, 8.57, 0.18], [13.29, 5.84, 2.7], [6.72, 4.09, 12.68], [3.22, 8.69, 10.92], [9.39, 1.91, 8.78], [6.13, 11.62, 11.39], [3.85, 4.54, 10.21], [13.17, 10.28, 4.78], [2.48, 12.61, 10.27], [7.25, 7.25, 1.1], [5.01, 10.37, 1.0], [8.31, 8.6, 7.41], [12.53, 2.29, 2.32], [4.57, 7.13, 13.3], [0.75, 6.95, 13.17], [4.65, 7.13, 7.22]]}}, "density": {"method": "The volume that VASP's r²SCAN+rVV10 gave after the learned potential's quench.", "known_error": "It was about 4% under the measured density in 32 chalcogenide glasses and films.", "g_per_cm3": 4.63}, "thermal_conductivity": {"method": "Calculated by the harmonic theory of Allen and Feldman, in r²SCAN+rVV10 without spin, by our plane-wave PAW DFT code. That relaxed the cell's atoms again at its volume, to 0.003 eV/Å, and found its force constants by perturbation theory, at 420 eV and Γ. They were interpolated to 4×4×4 wavevectors, with the long-ranged forces of the Born charges. A mode's diffusivity sums its couplings to the others by the heat flux, and we gave that sum's delta function a Gaussian's standard deviation of 0.44 meV, which is four spacings of the lower half of the modes. The modes have Bose–Einstein statistics, and the structure is frozen at every temperature. Anharmonicity, the long free paths of sound waves, any electrons' heat and a film's interfaces are left out.", "known_error": "It usually reads low, and it failed its check on changes. For about 35 chalcogenide glasses and films at room temperature, it gave a median of about 0.75 of the measured value, and 0.6 to 1.15 for eight in ten. Most bulk selenides read about 0.7, as did Ge₂Sb₂Te₅, the best-measured film, while one laboratory's films and two Te-rich glasses mostly read high. It followed the changes among bulk Ge–Ga–Se glasses, but among like tellurides it did worse than assuming none. Other temperatures are unchecked, and many such glasses soften or crystallise below 600 K.", "at_300_k_w_per_m_k": 0.22, "along_x_y_and_z_at_300_k_w_per_m_k": [0.186, 0.247, 0.226], "by_temperature_w_per_m_k": {"100 K": 0.188, "150 K": 0.206, "200 K": 0.214, "250 K": 0.218, "300 K": 0.22, "400 K": 0.222, "500 K": 0.223, "600 K": 0.224}}, "dielectric_response": {"method": "Perturbation theory in r²SCAN+rVV10 by our DFT code, on one shifted k-point, with the ions' part from the harmonic modes at Γ. One soft mode can dominate that part in a cell.", "known_error": "These weren't checked against measurements, and defect levels in a quenched cell's gap can inflate them. In 99 chalcogenide cells the electronic constant was a median 6% above that of a method in VASP, and the static one 9%. In this cell, the program warned that the k-points may be too few for this response.", "electronic_dielectric_constant": 6.93, "static_dielectric_constant": 12.3, "mean_born_charges_e": {"Ga": 2.49, "Ge": 2.5, "Se": -1.61}}, "run_times": ["r²SCAN+rVV10 relaxation, perturbation theory with a field and Allen–Feldman sums in our DFT code (102 atoms): 3,325 s on 16 vCPUs (AMD EPYC)."]}